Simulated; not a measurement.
{"formula": "Ag4V2O7", "space_group": "Pbca", "property": "a calculation that gave no result", "of": "relaxed structure and ground state", "method": {"name": "BEEF-vdW", "program": "VASP 6.6.1", "in_general": "The crystal is relaxed with density functional theory in VASP, a plane-wave PAW code, using BEEF-vdW, a nonlocal van der Waals functional that was trained on molecules, solids and surfaces, with spin. DFT starts from a learned potential's guess (PET-MAD or PET-OMat) where that lies near the starting structure, and from the starting structure too where the guess goes far. A few collinear magnetic orders are tried wherever a moment survives, and the relaxation keeps the starting symmetry unless such an order lowers it. All this is at 0 K, for perfectly ordered crystals, without zero-point energy, spin–orbit coupling or a Hubbard U. VASP gives the energies, forces and stresses, and our own optimiser moves the atoms and the cell, with the stress corrected for the finite cutoff."}, "notes": ["Its times may leave out other runs that it had begun."], "structure": {"relaxed_in": null, "starting_structure": "a measured one from the Crystallography Open Database", "before_relaxation": {"space_group": "Pbca", "cell": {"a": 10.89, "b": 13.925, "c": 18.82}, "sites": [["Ag", "8c", 0.0009, 0.1409, 0.0898], ["Ag", "8c", 0.0018, 0.6235, 0.9165], ["Ag", "8c", 0.0091, 0.1146, 0.4176], ["Ag", "8c", 0.009, 0.1303, 0.9141], ["Ag", "8c", 0.2228, 0.1011, 0.6733], ["Ag", "8c", 0.2485, 0.1221, 0.3294], ["Ag", "8c", 0.2493, 0.1295, 0.8355], ["Ag", "8c", 0.2488, 0.1576, 0.161], ["V", "8c", 0.0142, 0.7493, 0.743], ["V", "8c", 0.0174, 0.0166, 0.2421], ["V", "8c", 0.2451, 0.0032, 0.9981], ["V", "8c", 0.2446, 0.7291, 0.5012], ["O", "8c", 0.01, 0.0818, 0.7089], ["O", "8c", 0.032, 0.622, 0.2105], ["O", "8c", 0.065, 0.5067, 0.3347], ["O", "8c", 0.085, 0.74, 0.324], ["O", "8c", 0.095, 0.6945, 0.6786], ["O", "8c", 0.127, 0.6926, 0.0009], ["O", "8c", 0.132, 0.0846, 0.0049], ["O", "8c", 0.144, 0.2381, 0.7584], ["O", "8c", 0.159, 0.5031, 0.0694], ["O", "8c", 0.168, 0.232, 0.4251], ["O", "8c", 0.168, 0.6114, 0.5003], ["O", "8c", 0.172, 0.0289, 0.2271], ["O", "8c", 0.172, 0.2333, 0.5783], ["O", "8c", 0.179, 0.5078, 0.9175]]}}, "notes_on_the_results": {"notes": ["It was stopped before it finished."]}, "run_times": {"this_calculation": ["The learned potential PET-OMat, first guess at the structure, which DFT may not use (208 atoms): 1.9 min on 4 vCPUs (AMD EPYC).", "VASP, BEEF-vdW single point (208 atoms, 2 k-points, spin-polarised, light settings): 4.3 h on 32 vCPUs (AMD EPYC).", "The learned potential PET-OMat, finite-difference Hessian to precondition DFT's relaxation (208 atoms): 2.5 min on 4 vCPUs (AMD EPYC).", "VASP, BEEF-vdW relaxation, unfinished (208 atoms, 2 k-points): 5.0 h on 32 vCPUs (AMD EPYC).", "VASP, BEEF-vdW single point, unfinished (208 atoms, 2 k-points, spin-polarised, light settings): 10 h on 32 vCPUs (AMD EPYC).", "Together these used 617 vCPU-hours."]}}